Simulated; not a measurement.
{"material": "amorphous AlTaO₄ on 4H-SiC", "family": "amorphous insulators on GaN and silicon carbide", "design": {"channel": "4H-SiC", "host": "Al", "guest": "Ta", "share": 0.5, "nitrogen": 0}, "what": "one cell of amorphous AlTaO₄", "formula": "Al18Ta18O72", "method": "Quenched from the melt with the learned potential PET-MAD, which also gave the vibrations, and relaxed with its cell in r²SCAN (our DFT code). The gap with vibrations is from one snapshot, so its difference from the gap at rest is noisy. A gap is at Γ. It passes over one filled level for every 20 anions, and up to as many empty ones that are spread over fewer than ten atoms. The optical permittivity is from r²SCAN in VASP.", "check_against_measurements": {"summary": "Barriers for holes were compared with 18 photoemission values from three groups, mostly of simple oxides on GaN. A change of insulator within one group's values was 0.63 eV off, against 1.03 eV for predicting no change, but among the metal oxides alone it was hardly better than predicting no change. Barriers for electrons failed the same check (1.6 eV off, no better than no change), and oxynitrides, the interface's own dipole and the other properties are unchecked.", "properties": {"barrier for holes": {"bar": "missed, with an error in a change of 0.63 eV, where 0.5 was allowed and predicting no change gives 1.03", "least_change_taken_as_resolved": "0.65 eV"}}, "failed": {"barrier for electrons": "an error in a change of 1.63 eV, against a bar of 0.50 and 1.60 for predicting no change"}}, "known_limit": "Against 12 measured cases on GaN and SiC, ten of this method's conduction edges were within about 0.8 eV, as often high as low. MgO's was about 3 eV too low, and that of an oxide of Al and Ti 1.5 eV too high. So a change in the barrier for electrons between insulators was no better than predicting none.", "caveats": ["By our own rule, a cell is partly crystallised if its cations' strongest Bragg peak is over half a perfect crystal's. Glassy ones have 0.15 to 0.4 of it, and some lie between.", "The hybrid's gaps of these glasses can miss those of real films by about 2 eV either way. Silica's is 9.9 eV against a measured 8.9 (Afanas'ev and Stesmans, 2000), and MgO's barriers on GaN are 2.3 eV for holes and 0.1 for electrons, against a measured 1.2 and 2.8 (Supardan and colleagues, 2019)."], "quench_ps": 14.4, "partly_crystallised": false, "density_g_cm3": 5.226, "optical_permittivity_zz": 3.101, "gap_ev": {"r2scan": 4.295, "hse06": 5.447, "dielectric_dependent_pbe0": 6.933, "dielectric_dependent_pbe0_with_vibrations": 6.349}, "cations": {"Al": {"anions_around": 4.444, "median_bond_angstrom": 1.798}, "Ta": {"anions_around": 5.167, "median_bond_angstrom": 1.933}}, "largest_force_left_ev_angstrom": 0.044, "structure_from_learned_potential": {"lattice_angstrom": [[11.586, 0.0, 0.0], [0.0, 11.586, 0.0], [0.0, 0.0, 11.586]], "sites_fractional": [["O", 0.9453, 0.9155, 0.2274], ["O", 0.6044, 0.3097, 0.3195], ["O", 0.2028, 0.8766, 0.2662], ["O", 0.1203, 0.319, 0.0018], ["O", 0.0756, 0.1131, 0.3006], ["O", 0.4353, 0.4558, 0.814], ["Ta", 0.2862, 0.3341, 0.3846], ["Ta", 0.1477, 0.2269, 0.1252], ["Ta", 0.2748, 0.617, 0.5311], ["O", 0.1117, 0.0654, 0.0826], ["Ta", 0.1007, 0.6347, 0.7733], ["O", 0.5982, 0.8389, 0.9622], ["O", 0.3066, 0.1981, 0.1076], ["Ta", 0.8109, 0.5421, 0.5122], ["Ta", 0.9403, 0.3182, 0.6472], ["O", 0.6265, 0.1638, 0.5037], ["Al", 0.6971, 0.6315, 0.2526], ["O", 0.2944, 0.2745, 0.7121], ["O", 0.9944, 0.7364, 0.7008], ["O", 0.0456, 0.1758, 0.6398], ["Al", 0.6531, 0.2878, 0.5932], ["Al", 0.051, 0.4886, 0.4249], ["Al", 0.6, 0.8757, 0.2815], ["O", 0.0508, 0.5429, 0.8922], ["O", 0.7965, 0.2497, 0.6455], ["O", 0.1956, 0.3214, 0.2574], ["Al", 0.4319, 0.5811, 0.2974], ["O", 0.3495, 0.8459, 0.0502], ["O", 0.9059, 0.1224, 0.4667], ["O", 0.3921, 0.8734, 0.7882], ["Al", 0.5657, 0.427, 0.4122], ["O", 0.7256, 0.8139, 0.7515], ["O", 0.3951, 0.1995, 0.3578], ["O", 0.2035, 0.4854, 0.4318], ["Ta", 0.7803, 0.9599, 0.7902], ["O", 0.797, 0.6616, 0.9608], ["Al", 0.843, 0.817, 0.2915], ["O", 0.9869, 0.3387, 0.7995], ["O", 0.4562, 0.0522, 0.9714], ["Al", 0.3809, 0.7185, 0.7775], ["O", 0.8158, 0.9099, 0.9499], ["O", 0.154, 0.7307, 0.4826], ["O", 0.9965, 0.3638, 0.4931], ["Ta", 0.8864, 0.4348, 0.2125], ["Ta", 0.6464, 0.2258, 0.8895], ["Al", 0.9369, 0.0488, 0.6031], ["Al", 0.332, 0.8268, 0.334], ["O", 0.3916, 0.5912, 0.1589], ["O", 0.7217, 0.15, 0.0125], ["O", 0.9242, 0.0158, 0.7565], ["Ta", 0.0131, 0.7811, 0.5381], ["O", 0.6923, 0.419, 0.5095], ["Al", 0.669, 0.6822, 0.7127], ["Ta", 0.3704, 0.9233, 0.6139], ["O", 0.6139, 0.7, 0.1313], ["O", 0.9058, 0.8033, 0.4244], ["O", 0.5175, 0.6648, 0.7232], ["O", 0.6116, 0.9988, 0.3773], ["O", 0.7398, 0.3578, 0.8955], ["O", 0.1557, 0.5573, 0.6463], ["O", 0.8714, 0.4716, 0.6477], ["O", 0.9017, 0.4363, 0.0345], ["Ta", 0.5493, 0.1661, 0.3473], ["Al", 0.1999, 0.1782, 0.6334], ["O", 0.796, 0.1155, 0.2464], ["O", 0.0166, 0.4991, 0.2746], ["O", 0.4125, 0.44, 0.3592], ["O", 0.9838, 0.2804, 0.1869], ["O", 0.5526, 0.1243, 0.1809], ["O", 0.2773, 0.048, 0.6478], ["O", 0.8067, 0.5511, 0.3407], ["Al", 0.4889, 0.6395, 0.0622], ["Ta", 0.743, 0.5071, 0.9723], ["O", 0.4599, 0.8413, 0.2655], ["O", 0.829, 0.7296, 0.1693], ["O", 0.2249, 0.2493, 0.5013], ["O", 0.3328, 0.9082, 0.4618], ["O", 0.2333, 0.7013, 0.8226], ["O", 0.5717, 0.283, 0.7297], ["O", 0.4418, 0.6747, 0.9194], ["Ta", 0.913, 0.1887, 0.3236], ["O", 0.6903, 0.9253, 0.1599], ["O", 0.5795, 0.5646, 0.3362], ["Al", 0.6986, 0.0752, 0.1374], ["O", 0.7793, 0.99, 0.604], ["Ta", 0.74, 0.7954, 0.0408], ["O", 0.6707, 0.0801, 0.8053], ["O", 0.6831, 0.5606, 0.8091], ["O", 0.3702, 0.5054, 0.5983], ["O", 0.9712, 0.5995, 0.4931], ["O", 0.5245, 0.9619, 0.5996], ["Ta", 0.4216, 0.3655, 0.6851], ["Al", 0.4471, 0.1675, 0.0658], ["Ta", 0.0895, 0.9762, 0.2171], ["Al", 0.0138, 0.402, 0.9323], ["O", 0.7275, 0.6584, 0.5748], ["Al", 0.532, 0.5653, 0.8479], ["O", 0.3331, 0.7457, 0.625], ["O", 0.0345, 0.9365, 0.5629], ["O", 0.3491, 0.6747, 0.3887], ["O", 0.5021, 0.3434, 0.5364], ["O", 0.6995, 0.775, 0.3338], ["O", 0.7421, 0.5073, 0.1462], ["Al", 0.6506, 0.0133, 0.5299], ["O", 0.5193, 0.2659, 0.9757], ["Ta", 0.4461, 0.8959, 0.9462], ["O", 0.8331, 0.3314, 0.3282], ["O", 0.5789, 0.5232, 0.9945]]}, "structure_after_r2scan": {"lattice_angstrom": [[11.412, 0.296, -0.061], [0.296, 11.689, 0.391], [-0.061, 0.391, 11.68]], "sites_fractional": [["O", 0.9467, 0.9104, 0.1834], ["O", 0.6063, 0.3103, 0.3172], ["O", 0.2068, 0.8689, 0.2543], ["O", 0.1319, 0.3385, 0.0032], ["O", 0.059, 0.0755, 0.3158], ["O", 0.4366, 0.4463, 0.8145], ["Ta", 0.2877, 0.3431, 0.3905], ["Ta", 0.1612, 0.2431, 0.1286], ["Ta", 0.2725, 0.6234, 0.5356], ["O", 0.1264, 0.0887, 0.0932], ["Ta", 0.0903, 0.6467, 0.7705], ["O", 0.5992, 0.8715, 0.957], ["O", 0.3236, 0.2179, 0.1174], ["Ta", 0.8018, 0.5416, 0.5144], ["Ta", 0.9405, 0.3183, 0.6563], ["O", 0.6315, 0.1581, 0.5023], ["Al", 0.6969, 0.6274, 0.2485], ["O", 0.3, 0.2705, 0.7109], ["O", 0.978, 0.7427, 0.6856], ["O", 0.0495, 0.1748, 0.6488], ["Al", 0.6556, 0.2788, 0.5911], ["Al", 0.0455, 0.5028, 0.4296], ["Al", 0.6032, 0.8744, 0.2912], ["O", 0.0316, 0.5488, 0.8817], ["O", 0.7998, 0.2441, 0.6585], ["O", 0.2017, 0.3291, 0.2624], ["Al", 0.4278, 0.5874, 0.3003], ["O", 0.3753, 0.8336, 0.0442], ["O", 0.9048, 0.1364, 0.4799], ["O", 0.39, 0.8744, 0.7859], ["Al", 0.5676, 0.4234, 0.4088], ["O", 0.7142, 0.8054, 0.7499], ["O", 0.403, 0.2064, 0.3642], ["O", 0.2015, 0.4948, 0.44], ["Ta", 0.7825, 0.9441, 0.7844], ["O", 0.7856, 0.653, 0.9575], ["Al", 0.8345, 0.8288, 0.263], ["O", 0.9936, 0.3374, 0.8044], ["O", 0.4206, 0.0644, 0.9727], ["Al", 0.3723, 0.7211, 0.7864], ["O", 0.8246, 0.8863, 0.9414], ["O", 0.1439, 0.7351, 0.4742], ["O", 0.9918, 0.3826, 0.5082], ["Ta", 0.8916, 0.4357, 0.2181], ["Ta", 0.6688, 0.2157, 0.8844], ["Al", 0.9434, 0.0502, 0.6108], ["Al", 0.3352, 0.8297, 0.3343], ["O", 0.3756, 0.6155, 0.1674], ["O", 0.7414, 0.129, 0.0106], ["O", 0.9273, 0.005, 0.7589], ["Ta", 0.9994, 0.7923, 0.5212], ["O", 0.695, 0.4114, 0.5071], ["Al", 0.6582, 0.677, 0.7141], ["Ta", 0.3687, 0.9205, 0.6057], ["O", 0.6048, 0.7029, 0.1181], ["O", 0.9052, 0.8379, 0.3954], ["O", 0.5066, 0.6611, 0.7314], ["O", 0.6149, 0.9923, 0.3819], ["O", 0.7555, 0.3458, 0.8976], ["O", 0.1567, 0.5683, 0.6541], ["O", 0.8582, 0.4708, 0.6547], ["O", 0.905, 0.4278, 0.0399], ["Ta", 0.5574, 0.1667, 0.3428], ["Al", 0.2046, 0.1814, 0.636], ["O", 0.7903, 0.1122, 0.2584], ["O", 0.0193, 0.5003, 0.2795], ["O", 0.4123, 0.4453, 0.3586], ["O", 0.9978, 0.2743, 0.2008], ["O", 0.5605, 0.1229, 0.1775], ["O", 0.2779, 0.0465, 0.6419], ["O", 0.8072, 0.5409, 0.3426], ["Al", 0.4516, 0.6942, 0.0711], ["Ta", 0.7404, 0.4933, 0.9719], ["O", 0.4629, 0.8473, 0.2638], ["O", 0.8309, 0.7205, 0.1637], ["O", 0.2206, 0.253, 0.5016], ["O", 0.3323, 0.9127, 0.4538], ["O", 0.2203, 0.7111, 0.8255], ["O", 0.5803, 0.2769, 0.7293], ["O", 0.4377, 0.6634, 0.925], ["Ta", 0.9134, 0.1784, 0.328], ["O", 0.7072, 0.9188, 0.1745], ["O", 0.579, 0.5631, 0.3319], ["Al", 0.7095, 0.0683, 0.1424], ["O", 0.7851, 0.9793, 0.6042], ["Ta", 0.7396, 0.7801, 0.0334], ["O", 0.6755, 0.0689, 0.806], ["O", 0.6796, 0.5534, 0.8144], ["O", 0.3742, 0.5067, 0.5988], ["O", 0.9562, 0.6133, 0.4912], ["O", 0.5252, 0.9538, 0.5981], ["Ta", 0.4263, 0.3622, 0.6886], ["Al", 0.4549, 0.1713, 0.0623], ["Ta", 0.0874, 0.9723, 0.2059], ["Al", 0.0112, 0.4072, 0.9299], ["O", 0.7065, 0.6525, 0.5735], ["Al", 0.5252, 0.5529, 0.8614], ["O", 0.3229, 0.7501, 0.6272], ["O", 0.0343, 0.9367, 0.5592], ["O", 0.354, 0.6804, 0.3964], ["O", 0.5023, 0.3414, 0.5376], ["O", 0.703, 0.7604, 0.3283], ["O", 0.7473, 0.5107, 0.148], ["Al", 0.6524, 0.0057, 0.5309], ["O", 0.5365, 0.2513, 0.9636], ["Ta", 0.4454, 0.9174, 0.933], ["O", 0.8366, 0.3258, 0.3269], ["O", 0.5839, 0.4886, 0.9991]]}, "run_times": ["r²SCAN and HSE06 on the channel's crystal in our DFT code (8 atoms): 8 s on 16 vCPUs (Intel Xeon).", "melt, quench and vibrations of the glass with PET-MAD, 6 runs (108 atoms): 1,697 to 1,790 s each on 4 vCPUs (AMD EPYC).", "r²SCAN relaxation of the glass in our DFT code, 6 runs (108 atoms): 125 to 575 s each on 16 vCPUs (AMD EPYC).", "levels of the glass in our DFT code, once with HSE06 and twice with dielectric-dependent PBE0, 6 runs (108 atoms): 189 to 618 s each on 16 vCPUs (AMD EPYC, Intel Xeon).", "melt and quench of the insulator on the channel with PET-MAD, 10 runs (282 atoms): 605 to 2,704 s each on 16 vCPUs (AMD EPYC, Intel Xeon).", "r²SCAN relaxation of the stack in our DFT code, 10 runs (378 atoms): 206 to 705 s each on 16 vCPUs (AMD EPYC, Intel Xeon)."]}